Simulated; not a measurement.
{"property": "formation energy and charge levels of a defect in a 2D semiconductor or insulator", "host": "monolayer HfS₂ (1T)", "formula": "HfS2", "defect": "an adatom of Te", "symbol": "Te_ad", "series": ["Adatoms on monolayer HfS₂, with what is put in changing", "Monolayers with Te as an adatom, with the host changing"], "method": "Plane-wave PAW DFT in our DFT code, on a free-standing monolayer that repeats only in its plane, with no symmetry and no vibrations. r²SCAN+rVV10 made 109 rough relaxations in a cell of 36 sites at one k-point, from different sites, remade bonds, random moves and net spins, and from the lowest neutral shapes among 120 relaxations in a learned potential. The search had no starts from the learned potential PET-MAD. In 3,051 other cases its starts gave a neutral form over 0.1 eV (4% of a typical gap) below the other first starts' in 1.0%, and such a form of another defect in 2.4%. That test covered only neutral states. r²SCAN+rVV10 relaxed the lowest few at each charge in the main cell of 108 sites at Γ, and HSE06, which has no dispersion here, relaxed the lowest few of those, and each charge's shape at the next. r²SCAN+rVV10 also tried HSE06's lowest. rev-vdW-DF2 relaxed only r²SCAN+rVV10's lowest, or failing that HSE06's. Each of these three functionals has its own lattice, which is held. Forces were brought under 0.025 eV/Å. The charges from −2 to +2 were tried. The screened hybrid is a single point on HSE06's structure. It is r²SCAN with a share of exact exchange that follows the sheet's calculated screening, from 10% at short range to 100% at long range. Spin–orbit coupling is only in the values that name it, which are single points with any moment along the normal. Each listed charge's lowest state in the main cell was tested by our DFT code's search for lower electronic states. A charged cell is corrected to a lone defect by our own form of the dielectric-slab correction (after Komsa and others, Phys. Rev. X 4, 031044), with r²SCAN+rVV10's static polarisabilities and the far atoms' potentials.", "lab_check_and_known_error": "This kind missed its lab check for levels, sites and ionisation energies, and passed it for the type of doping. The levels were measured by tunnelling in Mo and W dichalcogenides on substrates, while these sheets are free, and are themselves uncertain by 0.1 to 0.35 eV. With spin–orbit shifts added, HSE06's one-electron levels missed 21 measured depths by 0.30 eV on average (14% of the gap, against a mark of 10%), mostly by being shallower, and ordered 87% of clearly different pairs rightly. Its charge transition levels missed 12 by 0.29 eV (15%), the screened hybrid's by 0.27 (14%), and both ordered only 55% rightly. HSE06 had the measured type of doping in 24 of 26 cases, and the site, shape or spin in 10 of 14, some of them measured on thicker crystals, and two hosts' ionisation energies missed by 3% on average. Before doubtful measurements were set aside those were 25 of 29, 10 of 15 and, for three hosts, 6%. No formation energy was checked against a measurement. In r²SCAN+rVV10, and mostly in Mo and W dichalcogenides, a cell about twice as large moved formation energies and levels by 0.02 eV on average (under 1% of the mean energy or gap), though a shallow carrier's can move by 0.2. In that functional VASP repeated 49 formation energies to 0.02 eV on average (0.7% of their mean size), and 99 levels to under 0.01 eV (0.3% of the gap). In 59 cases from across this kind, a search with three times the starts found an HSE06 state that was over 0.1 eV lower (4% of a typical gap) at 10 of 195 charges, by up to 0.85 eV, though at none in a Mo or W dichalcogenide.", "definitions": "A defect counts as named while its guests stay near their sites and no other atom leaves its own by most of a bond. Other defects of the same atoms, such as swaps, weren't searched in full. Charge transition levels are thermodynamic, between the lowest shapes and spins found at each charge, and include the weakly screened energy of charging a sheet in vacuum. Of the band gaps, only the screened hybrid's and G₀W₀'s have that energy too, so a level just beyond another method's edge (a negative depth) can be inside a free sheet's gap. The screened hybrid's depths can be a few tenths of an eV too large, as its gap is mostly wider than G₀W₀'s and lacks spin–orbit coupling. A substrate or a dielectric would narrow the gap, and make donors and acceptors shallower. A carrier spreads over the cell if its mean weight on the outer half of the atoms is over 60% of that on all. A charge that is only such a carrier isn't counted, and a method that doesn't hold a charge has no value for its levels. A defect that is positive at mid-gap acts as a donor, and one that is negative as an acceptor, while a neutral one may still be a deep trap. There two charges are given where a level lies within 0.1 eV, and a neutral defect's spread carrier counts as given up. The screening length is 2π times the in-plane polarisability. One-electron levels are Kohn–Sham eigenvalues above that method's valence band, aligned by the far atoms with no charge correction. They're among the ten bands on either side of the last filled one, less those that spread over the cell. Without spin or spin–orbit coupling each holds two electrons. HSE06's solid reservoirs have r²SCAN+rVV10's cells, which are scaled to its own minimum unless they hold layers, chains or molecules. In a limit that is rich in one of the host's elements, the monolayer sets the other's, and no further compound is considered. A method in which the monolayer is unstable against its elements has no such limits. Heights count from the bent sheet, and nearest atoms are in Å from the defect's middle, with z along the normal. Moments are Hirshfeld's. A small v is a vacancy.", "notes": ["Te_ad(-2) is counted, in r²SCAN+rVV10 and the runs that start from it, with another shape. There: One Te lies 2.11 Å beyond the sheet's outer plane of atoms, in line with a site of Hf along the normal, with 1 Hf at 2.76 Å. The sheet bends by 0.4 Å across the cell."], "host_values": {"lattice_constants_Å": {"HSE06": [3.649], "r²SCAN+rVV10": [3.633], "rev-vdW-DF2": [3.629]}, "bonds_in_HSE06_Å": {"Hf–S": [2.55]}, "band_gap_eV": {"HSE06": 2.18, "screened hybrid": 3.05, "r²SCAN+rVV10": 1.63, "rev-vdW-DF2": 1.22, "r²SCAN+rVV10 with spin–orbit coupling": 1.56, "G₀W₀ from r²SCAN, on HSE06's structure": 3.04}, "valence_band_from_the_vacuum_eV": {"HSE06": -7.06, "screened hybrid": -7.5, "r²SCAN+rVV10": -6.71, "rev-vdW-DF2": -6.52, "r²SCAN+rVV10 with spin–orbit coupling": -6.64}, "static_screening_length_in_r²SCAN+rVV10_Å": 101.8, "carriers_trapped_by_the_perfect_sheet": {"about": "In the same cells and methods, the sheet with no defect was searched for a pair of holes or of electrons that traps itself, from joined atoms and broken bonds, and in HSE06 for a single carrier, from a few distortions. A positive depth means that they are lower trapped than in the band, and a negative one that the state is metastable. No barrier to trapping was calculated, and none of this was checked against a measurement.", "states": [{"carriers": "two holes", "structure_in_HSE06": "Of the host's atoms, these have drawn together: S–S from 3.65 to 2.09 Å. Of the host's atoms, these have drawn apart: Hf–S from 2.55 to 3.66 Å (×2). The sheet bends by 0.2 Å across the cell.", "transition": "(+2/0)", "above_the_valence_band_eV": {"HSE06": -0.27, "screened hybrid": 0.06, "r²SCAN+rVV10": -0.7}}]}, "formation_energy_eV_per_formula_unit": {"HSE06": -5.32, "r²SCAN+rVV10": -5.21, "rev-vdW-DF2": -4.72}}, "formation_energy_when_neutral_eV": {"from solid Te (P3_121)": {"HSE06": 1.58, "r²SCAN+rVV10": 1.71, "rev-vdW-DF2": 1.56}}, "energy_released_as_the_free_neutral_atom_joins_the_sheet_eV": {"HSE06": 0.6, "r²SCAN+rVV10": 0.79, "rev-vdW-DF2": 1.08}, "charge_with_the_Fermi_level_at_mid_gap": {"HSE06": "+1 or 0", "screened hybrid": "+1 or 0", "r²SCAN+rVV10": "0", "rev-vdW-DF2": "0"}, "charges_stable_within_the_gap": {"HSE06": [2, 1, 0], "screened hybrid": [2, 1, 0, -1]}, "charge_transition_levels": [{"transition": "(+2/+1)", "from_the_vacuum_eV": {"HSE06": -6.64, "screened hybrid": -6.75, "r²SCAN+rVV10": -6.7, "rev-vdW-DF2": -6.58, "r²SCAN+rVV10 with spin–orbit coupling": -6.75}, "above_the_valence_band_eV": {"HSE06": 0.42, "screened hybrid": 0.74, "r²SCAN+rVV10": 0.01, "rev-vdW-DF2": -0.06, "r²SCAN+rVV10 with spin–orbit coupling": -0.11}, "below_the_conduction_band_eV": {"HSE06": 1.77, "screened hybrid": 2.31, "r²SCAN+rVV10": 1.61, "rev-vdW-DF2": 1.28, "r²SCAN+rVV10 with spin–orbit coupling": 1.68}}, {"transition": "(+1/0)", "from_the_vacuum_eV": {"HSE06": -6.06, "screened hybrid": -6.05, "r²SCAN+rVV10": -6.02, "rev-vdW-DF2": -6.18, "r²SCAN+rVV10 with spin–orbit coupling": -5.95}, "above_the_valence_band_eV": {"HSE06": 1.0, "screened hybrid": 1.45, "r²SCAN+rVV10": 0.69, "rev-vdW-DF2": 0.34, "r²SCAN+rVV10 with spin–orbit coupling": 0.69}, "below_the_conduction_band_eV": {"HSE06": 1.18, "screened hybrid": 1.61, "r²SCAN+rVV10": 0.93, "rev-vdW-DF2": 0.89, "r²SCAN+rVV10 with spin–orbit coupling": 0.87}}, {"transition": "(0/-1)", "caution": "Some of these results are doubtful; see the notes after them.", "from_the_vacuum_eV": {"HSE06": -4.68, "screened hybrid": -4.77, "r²SCAN+rVV10": -4.79, "r²SCAN+rVV10 with spin–orbit coupling": -4.8}, "above_the_valence_band_eV": {"HSE06": 2.38, "screened hybrid": 2.73, "r²SCAN+rVV10": 1.92, "r²SCAN+rVV10 with spin–orbit coupling": 1.84}, "below_the_conduction_band_eV": {"HSE06": -0.2, "screened hybrid": 0.33, "r²SCAN+rVV10": -0.29, "r²SCAN+rVV10 with spin–orbit coupling": -0.28}, "notes_on_the_results": {"caution": ["At the charge -1 the carrier is lower when spread over the cell in HSE06, where a higher state that holds it is counted."]}}, {"transition": "(-1/-2)", "caution": "Some of these results are doubtful; see the notes after them.", "from_the_vacuum_eV": {"HSE06": -4.26, "screened hybrid": -4.14, "r²SCAN+rVV10": -4.27, "r²SCAN+rVV10 with spin–orbit coupling": -4.28}, "above_the_valence_band_eV": {"HSE06": 2.8, "screened hybrid": 3.35, "r²SCAN+rVV10": 2.44, "r²SCAN+rVV10 with spin–orbit coupling": 2.36}, "below_the_conduction_band_eV": {"HSE06": -0.61, "screened hybrid": -0.3, "r²SCAN+rVV10": -0.81, "r²SCAN+rVV10 with spin–orbit coupling": -0.8}, "notes_on_the_results": {"caution": ["At the charge -2, r²SCAN+rVV10 has another shape or spin than HSE06, and rev-vdW-DF2 starts from that. At the charge -1 the carrier is lower when spread over the cell in HSE06, where a higher state that holds it is counted. At the charge -2 the carrier is lower when spread over the cell in r²SCAN+rVV10, where a higher state that holds it is counted."]}}], "agreement_of_the_methods": "HSE06, r²SCAN+rVV10 and rev-vdW-DF2 agree on the sign of the formation energy from the elements, and span 0.15 eV, or 9% of the largest. HSE06, screened hybrid, r²SCAN+rVV10 and rev-vdW-DF2 agree on its charge at mid-gap, though a level lies close to there. From the vacuum, the 4 functionals' (+2/+1) levels span 0.17 eV, or 8% of HSE06's gap. From the vacuum, the 4 functionals' (+1/0) levels span 0.16 eV, or 7% of HSE06's gap. From the vacuum, the 3 functionals' (0/-1) levels span 0.11 eV, or 5% of HSE06's gap. From the vacuum, the 3 functionals' (-1/-2) levels span 0.13 eV, or 6% of HSE06's gap.", "states": [{"charge": 2, "method": "HSE06", "net_spin_μB": 0, "structure": "One Te lies 1.75 Å beyond the sheet's outer plane of atoms, bridging two atoms, with 2 S at 2.42 Å and 1 Hf at 3.58 Å. The sheet bends by 0.2 Å across the cell.", "Bader_charges_e": ["Te +0.80"], "one_electron_levels_in_the_gap_eV": {"HSE06": ["0.02: filled, 61% on S, 33% on Te, 6% on Hf", "2.09: empty, 49% on Hf, 43% on S, 8% on Te"], "r²SCAN+rVV10 with spin–orbit coupling": ["1.43 (×2): empty"]}, "charge_correction_eV": 2.12, "nearest_atoms": ["Te 0.00 0.00 3.08", "S -0.93 -1.44 1.38", "S 0.79 1.53 1.38", "Hf 0.97 -0.55 -0.32", "S 2.69 -1.55 1.25", "S -2.77 1.60 1.32"], "next_states_found": [{"higher_by_eV": {"HSE06": 0.85}, "net_spin_μB": 2, "structure": "One Te lies 2.35 Å beyond the sheet's outer plane of atoms, in line with a site of S along the normal, with 1 S at 2.28 Å."}]}, {"charge": 1, "method": "HSE06", "net_spin_μB": 1, "structure": "One Te lies 2.34 Å beyond the sheet's outer plane of atoms, in line with a site of S along the normal, with 1 S at 2.38 Å.", "largest_moments_μB": ["Te 0.88", "S 0.05"], "Bader_charges_e": ["Te +0.46"], "one_electron_levels_in_the_gap_eV": {"HSE06": ["0.07: up, filled, 53% on Te, 43% on S", "0.31: down, filled, 75% on Te, 21% on S", "1.59: down, empty, 80% on Te, 15% on S, 5% on Hf"], "r²SCAN+rVV10 with spin–orbit coupling": ["0.04: filled", "0.21: filled", "0.87: empty"]}, "charge_correction_eV": 0.57, "nearest_atoms": ["Te 0.00 0.00 3.70", "S -0.01 0.25 1.34", "S 1.79 -2.90 1.37", "S -1.80 -2.90 1.36", "S 3.62 0.24 1.38", "S -3.63 0.24 1.38", "Hf -0.01 -1.99 -0.16"]}, {"charge": 0, "method": "HSE06", "net_spin_μB": 0, "structure": "One Te lies 1.88 Å beyond the sheet's outer plane of atoms, with 1 S at 2.38 Å and 1 Hf at 2.95 Å. The sheet bends by 0.2 Å across the cell.", "Bader_charges_e": ["Te +0.04"], "one_electron_levels_in_the_gap_eV": {"HSE06": ["0.15: filled, 43% on Te, 39% on S, 18% on Hf", "0.67: filled, 71% on Te, 22% on S, 6% on Hf"], "r²SCAN+rVV10 with spin–orbit coupling": ["0.61 (×2): filled"]}, "nearest_atoms": ["Te 0.00 0.00 3.54", "S 0.00 1.45 1.65", "Hf 0.00 -1.01 0.77", "S 2.02 -2.23 1.71", "S -2.02 -2.23 1.71"], "next_states_found": [{"higher_by_eV": {"HSE06": 0.33}, "net_spin_μB": 0, "structure": "One Te lies 2.37 Å beyond the sheet's outer plane of atoms, in line with a site of S along the normal, with 1 S at 2.39 Å."}, {"higher_by_eV": {"HSE06": 0.56}, "net_spin_μB": 2, "structure": "One Te lies 2.07 Å beyond the sheet's outer plane of atoms, in line with a site of Hf along the normal, with 1 Hf at 2.99 Å. The sheet bends by 0.2 Å across the cell."}]}, {"charge": -1, "method": "HSE06", "net_spin_μB": 1, "structure": "One Te lies 2.07 Å beyond the sheet's outer plane of atoms, bridging two atoms, with 1 S at 2.83 Å and 1 Hf at 2.87 Å. The sheet bends by 0.3 Å across the cell.", "largest_moments_μB": ["Te 0.74", "S 0.09", "Hf 0.05", "Hf 0.05"], "Bader_charges_e": ["Te -0.33"], "one_electron_levels_in_the_gap_eV": {"HSE06": ["0.23: up, filled, 51% on Te, 29% on S, 20% on Hf", "1.04: up, filled, 74% on Te, 18% on S, 8% on Hf", "1.15: up, filled, 58% on Te, 29% on S, 13% on Hf", "0.43: down, filled, 50% on Te, 27% on S, 23% on Hf", "1.30: down, filled, 73% on Te, 18% on S, 9% on Hf"], "r²SCAN+rVV10 with spin–orbit coupling": ["0.03: filled", "0.15: filled", "0.80: filled", "1.00: filled", "1.16: filled"]}, "charge_correction_eV": 0.52, "nearest_atoms": ["Te 0.00 0.00 3.82", "S 0.00 1.98 1.79", "Hf 0.00 -0.50 1.00", "S 2.08 -1.77 1.80", "S -2.08 -1.77 1.80"], "next_states_found": [{"higher_by_eV": {"HSE06": 0.06}, "net_spin_μB": 1, "structure": "One S lies 0.83 Å outwards and 1.26 Å sideways from a site of S, with 1 Te at 2.40 Å and 2 Hf at 2.54 and 2.68 Å. From it, that site's other neighbours are 1 Hf at 4.12 Å. One Te lies 1.10 Å outwards and 1.15 Å sideways from a site of S, with 1 S at 2.40 Å and 2 Hf at 2.87 and 2.99 Å. The sheet bends by 0.4 Å across the cell."}, {"higher_by_eV": {"HSE06": 0.21}, "net_spin_μB": 1, "structure": "One Te lies 2.42 Å beyond the sheet's outer plane of atoms, in line with a site of S along the normal, with 1 S at 2.40 Å."}]}, {"charge": -2, "method": "HSE06", "net_spin_μB": 0, "structure": "One S lies 0.87 Å outwards and 1.28 Å sideways from a site of S, with 1 Te at 2.40 Å and 2 Hf at 2.53 and 2.68 Å. From it, that site's other neighbours are 1 Hf at 4.07 Å. One Te lies 1.15 Å outwards and 1.13 Å sideways from a site of S, with 1 S at 2.40 Å and 2 Hf at 2.85 and 2.99 Å. The sheet bends by 0.4 Å across the cell.", "Bader_charges_e": ["S -0.89", "Te -0.15"], "one_electron_levels_in_the_gap_eV": {"HSE06": ["0.26: filled, 45% on S, 38% on Te, 16% on Hf", "1.85: filled, 62% on Hf, 36% on S"], "r²SCAN+rVV10 with spin–orbit coupling": ["0.21 (×2): filled", "1.16 (×2): filled", "1.45 (×2): filled"]}, "charge_correction_eV": 1.85, "nearest_atoms": ["S 0.77 -0.95 2.67", "Te -0.64 0.98 2.93", "Hf 1.50 0.88 0.84", "Hf -0.10 -2.11 0.59", "Hf -1.98 1.05 0.42", "S 1.88 -3.43 1.71", "S -2.09 3.35 1.70", "S 1.63 -1.02 -0.89", "S -0.08 1.99 -0.90", "S -1.88 -1.07 -0.93", "S 3.74 -0.11 1.79", "S 1.73 3.32 1.81", "S -3.97 -0.03 1.70", "S -2.05 -3.27 1.79", "Hf 3.51 -2.13 0.26"], "next_states_found": [{"higher_by_eV": {"HSE06": 0.13}, "net_spin_μB": 0, "structure": "One Te lies 2.12 Å beyond the sheet's outer plane of atoms, in line with a site of Hf along the normal, with 1 Hf at 2.71 Å. The sheet bends by 0.4 Å across the cell."}]}], "lowest_neutral_shapes_of_the_search": [{"method": "r²SCAN+rVV10, roughly, in the small cell", "above_the_lowest_eV": 0.0, "net_spin_μB": 0, "structure": "One Te lies 1.88 Å beyond the sheet's outer plane of atoms, with 1 S at 2.38 Å and 1 Hf at 3.00 Å."}, {"method": "r²SCAN+rVV10, roughly, in the small cell", "above_the_lowest_eV": 0.16, "net_spin_μB": 0, "structure": "One Te lies 2.35 Å beyond the sheet's outer plane of atoms, in line with a site of S along the normal, with 1 S at 2.38 Å."}, {"method": "r²SCAN+rVV10, roughly, in the small cell", "above_the_lowest_eV": 0.17, "net_spin_μB": 0, "structure": "One Te lies 2.28 Å beyond the sheet's outer plane of atoms, leaning from its nearest atom, with 1 S at 2.38 Å."}, {"method": "r²SCAN+rVV10, roughly, in the small cell", "above_the_lowest_eV": 0.36, "net_spin_μB": 0, "structure": "One S lies 0.68 Å outwards and 1.24 Å sideways from a site of S, with 1 Te at 2.39 Å and 2 Hf at 2.55 and 2.66 Å. From it, that site's other neighbours are 1 Hf at 4.13 Å. One Te lies 1.01 Å outwards and 1.15 Å sideways from a site of S, with 1 S at 2.39 Å and 2 Hf at 2.91 and 2.97 Å. The sheet bends by 0.1 Å across the cell."}], "run_times": ["r²SCAN+rVV10 single point in our DFT code (36 atoms): 14 s on 4 vCPUs (AMD EPYC).", "r²SCAN+rVV10 rough relaxations of the search, up to eight in turn, in our DFT code, 23 runs (37 atoms): 73 to 2,758 s each on 4 vCPUs (AMD EPYC 9755).", "relaxations with a learned potential, and not DFT (37 atoms): 8 s on one shared H100.", "r²SCAN+rVV10 single point in our DFT code, 7 runs (108 to 109 atoms): 43 to 376 s each on 16 vCPUs (AMD EPYC, AMD EPYC 9755).", "r²SCAN+rVV10 relaxation in our DFT code, 13 runs (109 atoms): 129 to 577 s each on 16 vCPUs (AMD EPYC 9755).", "HSE06 single point in our DFT code (108 atoms): 17 s on one H200.", "HSE06 relaxation in our DFT code, 18 runs (109 atoms): 13 to 53 s each on one H100.", "HSE06 search for a lower electronic state in our DFT code, 6 runs (109 atoms): 39 to 70 s each on one H100.", "r²SCAN+rVV10 search for a lower electronic state in our DFT code, 6 runs (109 atoms): 519 to 1,246 s each on 16 vCPUs (AMD EPYC 9755).", "screened hybrid single point in our DFT code (108 atoms): 38 s on one H200.", "screened hybrid single point with a search for a lower electronic state in our DFT code, 5 runs (109 atoms): 47 to 171 s each on one H100.", "rev-vdW-DF2 single point in our DFT code (108 atoms): 30 s on 16 vCPUs (AMD EPYC).", "rev-vdW-DF2 relaxation with a search for a lower electronic state in our DFT code, 5 runs (109 atoms): 143 to 691 s each on 16 vCPUs (AMD EPYC 9755).", "r²SCAN+rVV10 spin–orbit single point in our DFT code (108 atoms): 22 s on one H100.", "r²SCAN+rVV10 spin–orbit single point with a search for a lower electronic state in our DFT code, 5 runs (109 atoms): 20 to 51 s each on one H100."]}